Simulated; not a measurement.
{"formula": "BaCeAg2Br8", "space_group": "P-1", "property": "magnetic ground state among collinear orders", "method": {"name": "r²SCAN+rVV10", "program": "dft", "known_error": "On compounds of Ce, Yb and the actinides in our tests, it told rightly whether a magnet has a net moment or is an antiferromagnet in 29 of 41, and gave moments to 30 of 43 that have no magnetic order. Its competing phases and elements may have used any of our builds. Put on one zero, their energies agreed within 0.13 meV per atom in nine of ten, but about one magnetic run in fifty ended in another state."}, "notes": ["r²SCAN leaves the 4f electron of trivalent Ce at the Fermi level, which can make an insulator a metal. A partly filled 4f shell has several states in r²SCAN, and a calculation can end in one that is up to 0.1 eV per atom above the lowest.", "r²SCAN+rVV10 puts Cu's and Ag's filled d levels too high, so such a compound's gap is typically 1 to 2 eV too narrow, and can close."], "caution": "Some of these results are doubtful; see the notes after them.", "values": {"magnetic_order": "none", "kind_of_order_is_decided_in_this_method": true, "net_moment_μB_per_formula_unit": 0.0}, "structure": {"cell": {"a": 6.572, "b": 6.95, "c": 9.387, "alpha": 111.45, "beta": 90.89, "gamma": 100.55}, "sites": [["Ag", "2i", 0.5235, 0.7175, 0.1961], ["Ba", "1a", 0, 0, 0], ["Ce", "1b", 0, 0, 0.5], ["Br", "2i", 0.0765, 0.7142, 0.2075], ["Br", "2i", 0.1317, 0.7701, 0.6582], ["Br", "2i", 0.3891, 0.2461, 0.5233], ["Br", "2i", 0.4631, 0.2711, 0.0777]], "relaxed_in": "r²SCAN+rVV10", "starting_structure": "a calculated one from the Alexandria database"}, "ground_state": {"method": "r²SCAN+rVV10", "program": "dft", "energy_above_hull_meV_per_atom": 67}, "notes_on_the_results": {"notes": ["No lower state came from starting with parallel or opposed spins.", "Its Ce comes out tetravalent, with no moment, which is doubtful in a compound without N, O, F or Cl: in our tests Ce was trivalent in all 30 such compounds that had a gap and a measured structure, though most of their formulas ask for that. So the real crystal, if it exists, may have moments on Ce, and then a narrower gap or none, whatever the method's usual error."]}}